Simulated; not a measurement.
{"formula": "LaYPd", "space_group": "P2_1/c", "property": "electric field gradients and quadrupole couplings", "method": {"name": "r²SCAN", "program": "our DFT code", "known_error": "In our tests on 74 crystals, 83 quadrupole couplings of various elements lay typically 10% from the measured ones, and within 25% four times in five, though small ones can be far off."}, "notes": ["The gradients are for atoms at rest. Vzz is the tensor's principal value of largest size. A coupling is the size of eQVzz/h, for the isotope's tabulated quadrupole moment Q (Stone, IAEA, INDC(NDS)-0833, 2021).", "The gradient at Pd is what is left of large parts that cancel. In our repeats of gradients over 0.3 × 10²¹ V/m² that passed our other checks, our DFT code's and VASP's sizes differed by over a quarter at 3 of 36 sites of Pd and 12 of 55 of Pt."], "caution": "Some of these results are doubtful; see the notes after them.", "values": {"sites": {"La": {"Vzz_1e21_V_per_m2": -6.66, "asymmetry": 0.86, "Vzz_axis": "at 24° to its shortest bond (to Pd)", "isotope": "139La", "quadrupole_coupling_size_MHz": 33.2, "highest_NQR_line_MHz": 6.54}, "Y": {"Vzz_1e21_V_per_m2": -4.43, "asymmetry": 0.92}, "Pd": {"Vzz_1e21_V_per_m2": 10.2, "asymmetry": 0.83, "isotope": "105Pd", "quadrupole_coupling_size_MHz": 163, "highest_NQR_line_MHz": 44.2}}}, "structure": {"cell": {"a": 7.382, "b": 6.556, "c": 7.431, "beta": 107.71}, "sites": [["La", "4e", 0.1327, 0.1337, 0.3586], ["Y", "4e", 0.4254, 0.6666, 0.3016], ["Pd", "4e", 0.1846, 0.5846, 0.521]], "relaxed_in": "r²SCAN", "starting_structure": "a calculated one from the Alexandria database"}, "ground_state": {"method": "r²SCAN", "program": "our DFT code", "energy_above_hull_meV_per_atom": 44, "magnetic_order": "none"}, "notes_on_the_results": {"notes": ["At Y and Pd, a coarser mesh of k-points may change the gradient by up to a quarter, or by 0.04 × 10²¹ V/m² where it is small.", "Where the asymmetry is near 1, Vzz's sign and axis say little."]}, "run_times": {"this_property": ["Our DFT code, r²SCAN single point with electric field gradients, 2 runs (12 atoms): 16 s (288 k-points) and 26 s (576 k-points) on 16 vCPUs (AMD EPYC)."]}}